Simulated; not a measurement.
{"formula": "Pu2BrCl5", "space_group": "Pm", "property": "relaxed structure and formation energy", "method": {"name": "r²SCAN+rVV10", "program": "dft", "known_error": "On compounds of Pa to Cm in our tests, with or without rVV10, it missed over 50 measured formation enthalpies by 0.07 to 0.08 eV per atom and 147 volumes by 2.2% on average."}, "notes": ["A learned potential took the relaxation's first steps, and DFT finished it. No distortion of lower symmetry was looked for, except any that an order of spins or orbitals brings, so the crystal may be unstable against one.", "The values with spin–orbit coupling rest on a further run, with no atom moved and the spins started along c. All the others leave it out. With Pa to Cm we haven't tested the coupling's effect on the formation energy against measurement, and it can differ much between functionals and between programs.", "The hull is built from a list of measured and predicted phases of these elements, in the same method. Most of those were relaxed by a learned potential and then loosely by DFT, which in a few left the potential's cell as it was.", "In our tests the cohesive energies of Th to Cm missed by up to 1 eV per atom.", "The density takes Pu's mass number as 244.", "A label such as Pu1 counts that element's sites, in the structure's order.", "The formation energy is relative to distorted δ-Pu (not its usual form, antiferromagnetic in r²SCAN+rVV10, unlike the real metal), solid Br₂ and Cl₂ molecules.", "Our list of phases has no other structure of this formula, so none was compared.", "A partly filled 5f shell has several states in r²SCAN, and a calculation can end in one that is up to 0.1 eV per atom above the lowest, with another gap and another ranking of the magnetic orders.", "The moments on plutonium are the spins alone, without the orbital moment, which opposes the spin and is usually as large or larger. The real moments on plutonium, and their order, may be quite different, or they may vanish. With five 5f electrons plutonium's real moment is about 1 μB at most, and with six it is zero, so a larger spin here doesn't mean a larger real moment.", "Plutonium has no stable isotope, so this crystal is radioactive.", "Its gap is called direct or indirect in the zone of the magnetic cell, which is twice as large as the crystal's primitive cell and folds its bands. r²SCAN puts the filled 5f levels of plutonium too high and the empty ones too low, so the real gap may be much wider than r²SCAN's, as it was by 1.5 to 2 eV in our tests of three dioxides.", "With spin–orbit coupling a gap in r²SCAN+rVV10 is usually too narrow, so it needn't be nearer the real one than the gap without.", "r²SCAN+rVV10 can choose the wrong magnetic order, or give one to a crystal that really has none."], "values": {"formation_energy_eV_per_atom": -2.414, "energy_above_hull_meV_per_atom": 4, "cohesive_energy_eV_per_atom": 4.35, "band_gap_eV": 0.83, "gap_is_direct": false, "least_direct_gap_eV": 0.85, "density_g_per_cm3": 6.06, "volume_Å3_per_atom": 25.51, "magnetic_order": "antiferromagnetic", "kind_of_order_is_decided_in_this_method": true, "net_moment_μB_per_formula_unit": 0.0, "formation_energy_with_spin_orbit_eV_per_atom": -2.387, "band_gap_with_spin_orbit_eV": 0.64, "dimensions_of_bonding": 3, "is_polar": true, "nearest_neighbours_Å": {"Pu–Cl": 2.86, "Pu–Br": 3.02}, "neighbours": {"Pu1": "8 Cl at 2.86 to 2.93 Å and 1 Br at 3.05 Å [PuCl₈Br tricapped trigonal prism]", "Pu2": "7 Cl at 2.88 to 2.94 Å and 2 Br at 3.02 Å [PuCl₇Br₂ tricapped trigonal prism]", "Br": "3 Pu (2 at 3.02 and 1 at 3.05 Å)", "Cl1, Cl2 and Cl3": "3 Pu at 2.88 to 2.91 Å", "Cl4": "3 Pu (2 at 2.86 and 1 at 2.89 Å)", "Cl5": "3 Pu (2 at 2.93 and 1 at 2.94 Å)"}, "lowest_mixture_of_other_formulas": [{"formula": "PuCl3", "space_group": "P6_3/m", "share_of_atoms": 0.833, "formation_energy_eV_per_atom": -2.514, "structure_is_from": "the Materials Project"}, {"formula": "PuBr3", "space_group": "C2/m", "share_of_atoms": 0.167, "formation_energy_eV_per_atom": -1.936, "structure_is_from": "the Materials Project"}], "energy_above_that_mixture_meV_per_atom": 4}, "structure": {"cell": {"a": 7.256, "b": 4.292, "c": 7.446, "beta": 118.36}, "sites": [["Pu", "1a", 0, 0, 0], ["Pu", "1b", 0.3357, 0.5, 0.6668], ["Br", "1a", 0.3945, 0, 0.4139], ["Cl", "1a", 0.0544, 0, 0.6372], ["Cl", "1a", 0.5775, 0, 0.9413], ["Cl", "1b", 0.2767, 0.5, 0.0223], ["Cl", "1b", 0.7632, 0.5, 0.7372], ["Cl", "1b", 0.9742, 0.5, 0.2543]], "relaxed_in": "r²SCAN+rVV10", "before_relaxation": {"source": "a calculated one from the Open Quantum Materials Database", "space_group": "Pm", "cell": {"a": 7.43, "b": 4.243, "c": 7.548, "beta": 118.74}, "sites": [["Pu", "1a", 0, 0, 0], ["Pu", "1b", 0.3374, 0.5, 0.6716], ["Br", "1a", 0.3869, 0, 0.4154], ["Cl", "1a", 0.0631, 0, 0.6386], ["Cl", "1a", 0.581, 0, 0.9418], ["Cl", "1b", 0.2723, 0.5, 0.0194], ["Cl", "1b", 0.7623, 0.5, 0.7355], ["Cl", "1b", 0.9773, 0.5, 0.2484]]}}, "notes_on_the_results": {"notes": ["Through its 1 Br and 8 Cl, Pu1 shares faces with 2 Pu, and edges with 6 Pu. Through its 2 Br and 7 Cl, Pu2 shares faces with 2 Pu, and edges with 6 Pu."]}, "run_times": {"relaxation_and_ground_state": ["The learned potential PET-OMat, first guess at the structure, which DFT may not use (8 atoms): 8 s on 4 vCPUs (Intel Xeon).", "r²SCAN+rVV10 single point, 6 runs (8 atoms, spin-polarised): from 99 s to 7.8 min (both of those: 96 k-points, light settings) on 4 vCPUs (Intel Xeon), summing to 19 min.", "r²SCAN+rVV10 single point, 16 runs (spin-polarised): from 22 s (16 atoms, 48 k-points, light settings) to 12 min (16 atoms, 5×5×5 k-mesh) on 16 vCPUs, summing to 62 min.", "r²SCAN+rVV10 relaxation, 3 runs (spin-polarised): from 1.9 min (8 atoms, 96 k-points, 7 steps) to 8.2 min (16 atoms, 48 k-points, 5 steps) on 16 vCPUs, summing to 13 min.", "r²SCAN+rVV10 relaxation, 2 runs (16 atoms, spin-polarised): 6.7 min (48 k-points, 5 steps) and 37 min (5×5×5 k-mesh, 6 steps) on 32 vCPUs (Intel Xeon).", "r²SCAN+rVV10 relaxation, with its SCF unconverged (16 atoms, 5×5×5 k-mesh, spin-polarised): 4.3 min on 16 vCPUs (AMD EPYC).", "r²SCAN+rVV10 single point with band energies, 3 runs (16 atoms, spin-polarised): from 7.2 min (36 k-points, bands at 15 k-points) to 9.8 min (48 k-points, bands at 230 k-points) on 16 vCPUs (Intel Xeon), summing to 27 min.", "r²SCAN+rVV10+SOC single point with band energies, 2 runs (16 atoms, 36 k-points): 8.8 min (bands at 15 k-points) and 16 min (with a search for the band edges over many further k-points) on 16 vCPUs.", "Together these used 60 vCPU-hours."]}}